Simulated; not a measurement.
{"series": "Responses to fields and strains: Fluorite oxides with 2 Y on cation sites and 2 H on anion sites, in a cell of 32 formula units, stress-free", "what_changes": "the host", "about": "These values are gathered from the members' own records, and the series may have further members that aren't given here. A pair of members is compared in the methods that have both. The methods disagree on it if two put it in opposite orders, each by more than any stated margin, and it's otherwise too close to tell if one is within that margin. Signs are counted likewise. A percentage is null where the mean size is within the margin. Agreement between methods doesn't show that they're right.", "quantities": [{"quantity": "the polar phase's mean static permittivity", "methods_and_checks": ["DFT, for one domain at 0 K, from structures that the learned potential PET-MAD proposed. Each functional has its own relaxations. Against measurements, the static permittivity of stress-free cells in r²SCAN+rVV10 had errors of −31 to +145% (8 values) in HfO2 and its alloys and −11 to +27% (6 values) in ZrO2 and its alloys."], "members": [{"member": "Hf0.5Zr0.5O2", "r²SCAN+rVV10": 22.7, "r²SCAN": 23.4, "PBEsol": 23.9, "LDA": 22.6, "HSE06": 22.5}, {"member": "HfO2", "r²SCAN+rVV10": 20.8, "r²SCAN": 21.4, "PBEsol": 22.1, "LDA": 20.9, "HSE06": 20.6}, {"member": "ZrO2", "r²SCAN+rVV10": 24.7, "r²SCAN": 25.5, "PBEsol": 25.9, "LDA": 24.3, "HSE06": 24.5}], "agreement": {"margin": 0.2, "all methods": {"on_each_member's_sign": {"agree": 3, "disagree": 0}, "on_each_pair's_order": {"agree": 3, "disagree": 0}}, "r²SCAN against r²SCAN+rVV10": {"on_each_member's_sign": {"agree": 3, "disagree": 0}, "on_each_pair's_order": {"agree": 3, "disagree": 0}, "mean_difference": 0.7, "mean_absolute_difference_as_percent_of_the_mean_size": 3.1, "mean_absolute_difference_in_changes_between_members_as_percent_of_their_mean_size": 5.1}, "PBEsol against r²SCAN+rVV10": {"on_each_member's_sign": {"agree": 3, "disagree": 0}, "on_each_pair's_order": {"agree": 3, "disagree": 0}, "mean_difference": 1.23, "mean_absolute_difference_as_percent_of_the_mean_size": 5.4, "mean_absolute_difference_in_changes_between_members_as_percent_of_their_mean_size": 2.6}, "LDA against r²SCAN+rVV10": {"on_each_member's_sign": {"agree": 3, "disagree": 0}, "on_each_pair's_order": {"agree": 3, "disagree": 0}, "mean_difference": -0.133, "mean_absolute_difference_as_percent_of_the_mean_size": 0.9, "mean_absolute_difference_in_changes_between_members_as_percent_of_their_mean_size": 12.8}, "HSE06 against r²SCAN+rVV10": {"on_each_member's_sign": {"agree": 3, "disagree": 0}, "on_each_pair's_order": {"agree": 3, "disagree": 0}, "mean_difference": -0.2, "mean_absolute_difference_as_percent_of_the_mean_size": 0.9, "mean_absolute_difference_in_changes_between_members_as_percent_of_their_mean_size": 0.0}}}, {"quantity": "the polar phase's e33, in C/m²", "methods_and_checks": ["DFT, for one domain at 0 K, from structures that the learned potential PET-MAD proposed. Each functional has its own relaxations. Signs are for an axis along the polarisation, as counted from the fluorite structure. This quantity wasn't checked against measurements in HfO2 or ZrO2."], "members": [{"member": "Hf0.5Zr0.5O2", "r²SCAN+rVV10": -1.44, "r²SCAN": -1.28, "PBEsol": -1.36, "LDA": -1.55, "HSE06": -1.22}, {"member": "HfO2", "r²SCAN+rVV10": -1.35, "r²SCAN": -1.22, "PBEsol": -1.28, "LDA": -1.42, "HSE06": -1.21}, {"member": "ZrO2", "r²SCAN+rVV10": -1.55, "r²SCAN": -1.36, "PBEsol": -1.45, "LDA": -1.68, "HSE06": -1.26}], "agreement": {"margin": 0.015, "all methods": {"on_each_member's_sign": {"agree": 3, "disagree": 0}, "on_each_pair's_order": {"agree": 2, "disagree": 0, "too_close_to_tell": 1}}, "r²SCAN against r²SCAN+rVV10": {"on_each_member's_sign": {"agree": 3, "disagree": 0}, "on_each_pair's_order": {"agree": 3, "disagree": 0}, "mean_difference": 0.16, "mean_absolute_difference_as_percent_of_the_mean_size": 11.1, "mean_absolute_difference_in_changes_between_members_as_percent_of_their_mean_size": 30.0}, "PBEsol against r²SCAN+rVV10": {"on_each_member's_sign": {"agree": 3, "disagree": 0}, "on_each_pair's_order": {"agree": 3, "disagree": 0}, "mean_difference": 0.0833, "mean_absolute_difference_as_percent_of_the_mean_size": 5.8, "mean_absolute_difference_in_changes_between_members_as_percent_of_their_mean_size": 15.0}, "LDA against r²SCAN+rVV10": {"on_each_member's_sign": {"agree": 3, "disagree": 0}, "on_each_pair's_order": {"agree": 3, "disagree": 0}, "mean_difference": -0.103, "mean_absolute_difference_as_percent_of_the_mean_size": 7.1, "mean_absolute_difference_in_changes_between_members_as_percent_of_their_mean_size": 30.0}, "HSE06 against r²SCAN+rVV10": {"on_each_member's_sign": {"agree": 3, "disagree": 0}, "on_each_pair's_order": {"agree": 2, "disagree": 0, "too_close_to_tell": 1}, "mean_difference": 0.217, "mean_absolute_difference_as_percent_of_the_mean_size": 15.0, "mean_absolute_difference_in_changes_between_members_as_percent_of_their_mean_size": 75.0}}}, {"quantity": "the polar phase's d33 with its plane clamped, in pm/V", "methods_and_checks": ["DFT, for one domain at 0 K, from structures that the learned potential PET-MAD proposed. Each functional has its own relaxations. Signs are for an axis along the polarisation, as counted from the fluorite structure. This quantity wasn't checked against measurements in HfO2 or ZrO2."], "members": [{"member": "Hf0.5Zr0.5O2", "r²SCAN+rVV10": -3.83, "r²SCAN": -3.36, "PBEsol": -3.74, "LDA": -4.12, "HSE06": -3.12}, {"member": "HfO2", "r²SCAN+rVV10": -3.43, "r²SCAN": -3.09, "PBEsol": -3.41, "LDA": -3.64, "HSE06": -3.03}, {"member": "ZrO2", "r²SCAN+rVV10": -4.26, "r²SCAN": -3.67, "PBEsol": -4.11, "LDA": -4.6, "HSE06": -3.29}], "agreement": {"margin": 0.05, "all methods": {"on_each_member's_sign": {"agree": 3, "disagree": 0}, "on_each_pair's_order": {"agree": 3, "disagree": 0}}, "r²SCAN against r²SCAN+rVV10": {"on_each_member's_sign": {"agree": 3, "disagree": 0}, "on_each_pair's_order": {"agree": 3, "disagree": 0}, "mean_difference": 0.467, "mean_absolute_difference_as_percent_of_the_mean_size": 12.2, "mean_absolute_difference_in_changes_between_members_as_percent_of_their_mean_size": 30.1}, "PBEsol against r²SCAN+rVV10": {"on_each_member's_sign": {"agree": 3, "disagree": 0}, "on_each_pair's_order": {"agree": 3, "disagree": 0}, "mean_difference": 0.0867, "mean_absolute_difference_as_percent_of_the_mean_size": 2.3, "mean_absolute_difference_in_changes_between_members_as_percent_of_their_mean_size": 15.7}, "LDA against r²SCAN+rVV10": {"on_each_member's_sign": {"agree": 3, "disagree": 0}, "on_each_pair's_order": {"agree": 3, "disagree": 0}, "mean_difference": -0.28, "mean_absolute_difference_as_percent_of_the_mean_size": 7.3, "mean_absolute_difference_in_changes_between_members_as_percent_of_their_mean_size": 15.7}, "HSE06 against r²SCAN+rVV10": {"on_each_member's_sign": {"agree": 3, "disagree": 0}, "on_each_pair's_order": {"agree": 3, "disagree": 0}, "mean_difference": 0.693, "mean_absolute_difference_as_percent_of_the_mean_size": 18.1, "mean_absolute_difference_in_changes_between_members_as_percent_of_their_mean_size": 68.7}}}, {"quantity": "the tetragonal phase's mean static permittivity", "methods_and_checks": ["DFT, for one domain at 0 K, from structures that the learned potential PET-MAD proposed. Each functional has its own relaxations. Against measurements, the static permittivity of stress-free cells in r²SCAN+rVV10 had errors of −31 to +145% (8 values) in HfO2 and its alloys and −11 to +27% (6 values) in ZrO2 and its alloys."], "members": [{"member": "Hf0.5Zr0.5O2", "note": "In r²SCAN the tetragonal cell has distorted with the cell's own period, and only 57% of the Hf and Zr that could have eight bonds keep them. That can halve its permittivity. The other methods are in a less distorted form.", "r²SCAN+rVV10": 55.5, "r²SCAN": 39.0, "PBEsol": 55.3, "LDA": 40.1, "HSE06": 65.4}, {"member": "HfO2", "note": "Its own record lists a doubt. The tetragonal phase's ions don't respond linearly to fields of ±1 MV/cm in r²SCAN+rVV10, so its linear values may hold only for much smaller ones.", "r²SCAN+rVV10": 69.7, "PBEsol": 69.9, "LDA": 46.1}, {"member": "ZrO2", "r²SCAN+rVV10": 44.1, "r²SCAN": 51.9, "PBEsol": 46.5, "LDA": 36.9, "HSE06": 48.5}], "agreement": {"margin": 0.5, "all methods": {"on_each_member's_sign": {"agree": 3, "disagree": 0}, "on_each_pair's_order": {"agree": 2, "disagree": 1}}, "PBEsol against r²SCAN+rVV10": {"on_each_member's_sign": {"agree": 3, "disagree": 0}, "on_each_pair's_order": {"agree": 3, "disagree": 0}, "mean_difference": 0.8, "mean_absolute_difference_as_percent_of_the_mean_size": 1.7, "mean_absolute_difference_in_changes_between_members_as_percent_of_their_mean_size": 10.2}, "LDA against r²SCAN+rVV10": {"on_each_member's_sign": {"agree": 3, "disagree": 0}, "on_each_pair's_order": {"agree": 3, "disagree": 0}, "mean_difference": -15.4, "mean_absolute_difference_as_percent_of_the_mean_size": 27.3, "mean_absolute_difference_in_changes_between_members_as_percent_of_their_mean_size": 64.1}, "r²SCAN against r²SCAN+rVV10": {"on_each_member's_sign": {"agree": 2, "disagree": 0}, "on_each_pair's_order": {"agree": 0, "disagree": 1}, "mean_difference": -4.35, "mean_absolute_difference_as_percent_of_the_mean_size": 24.4, "mean_absolute_difference_in_changes_between_members_as_percent_of_their_mean_size": 213.2}, "HSE06 against r²SCAN+rVV10": {"on_each_member's_sign": {"agree": 2, "disagree": 0}, "on_each_pair's_order": {"agree": 1, "disagree": 0}, "mean_difference": 7.15, "mean_absolute_difference_as_percent_of_the_mean_size": 14.4, "mean_absolute_difference_in_changes_between_members_as_percent_of_their_mean_size": 48.2}}}, {"quantity": "the monoclinic phase's mean static permittivity", "methods_and_checks": ["DFT, for one domain at 0 K, from structures that the learned potential PET-MAD proposed. Each functional has its own relaxations. Against measurements, the static permittivity of stress-free cells in r²SCAN+rVV10 had errors of −31 to +145% (8 values) in HfO2 and its alloys and −11 to +27% (6 values) in ZrO2 and its alloys."], "members": [{"member": "Hf0.5Zr0.5O2", "r²SCAN+rVV10": 18.0, "r²SCAN": 18.4, "PBEsol": 18.8, "LDA": 17.9, "HSE06": 17.7}, {"member": "HfO2", "r²SCAN+rVV10": 16.9, "r²SCAN": 17.3, "PBEsol": 17.8, "LDA": 17.0, "HSE06": 16.6}, {"member": "ZrO2", "r²SCAN+rVV10": 19.1, "r²SCAN": 19.5, "PBEsol": 19.9, "LDA": 18.8, "HSE06": 18.8}], "agreement": {"margin": 0.2, "all methods": {"on_each_member's_sign": {"agree": 3, "disagree": 0}, "on_each_pair's_order": {"agree": 3, "disagree": 0}}, "r²SCAN against r²SCAN+rVV10": {"on_each_member's_sign": {"agree": 3, "disagree": 0}, "on_each_pair's_order": {"agree": 3, "disagree": 0}, "mean_difference": 0.4, "mean_absolute_difference_as_percent_of_the_mean_size": 2.2, "mean_absolute_difference_in_changes_between_members_as_percent_of_their_mean_size": 0.0}, "PBEsol against r²SCAN+rVV10": {"on_each_member's_sign": {"agree": 3, "disagree": 0}, "on_each_pair's_order": {"agree": 3, "disagree": 0}, "mean_difference": 0.833, "mean_absolute_difference_as_percent_of_the_mean_size": 4.6, "mean_absolute_difference_in_changes_between_members_as_percent_of_their_mean_size": 4.5}, "LDA against r²SCAN+rVV10": {"on_each_member's_sign": {"agree": 3, "disagree": 0}, "on_each_pair's_order": {"agree": 3, "disagree": 0}, "mean_difference": -0.1, "mean_absolute_difference_as_percent_of_the_mean_size": 0.9, "mean_absolute_difference_in_changes_between_members_as_percent_of_their_mean_size": 18.2}, "HSE06 against r²SCAN+rVV10": {"on_each_member's_sign": {"agree": 3, "disagree": 0}, "on_each_pair's_order": {"agree": 3, "disagree": 0}, "mean_difference": -0.3, "mean_absolute_difference_as_percent_of_the_mean_size": 1.7, "mean_absolute_difference_in_changes_between_members_as_percent_of_their_mean_size": 0.0}}}]}